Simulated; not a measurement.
{"formula": "Mg3Rh4Zn", "space_group": "R-3m", "property": "plasma frequency and Fermi velocity", "method": {"name": "r²SCAN", "program": "The DFT code and BoltzTraP2 26.3.1", "known_error": "In our tests on 28 metals, its plasma frequencies missed the measured ones by 13% in the median and were mostly too high, most of all in the magnets Fe and FeSn, at 1.7 and 2.6 times the measured."}, "notes": ["BoltzTraP2 interpolated the bands from 1248 irreducible k-points. The sums over the Fermi surface are at 300 K, without spin–orbit coupling. The plasma frequency is Drude's, unscreened. All electrons are taken to have one mean free path λ, which isn't calculated. Correlations that make electrons heavier are left out."], "values": {"plasma_frequency_eV": 6.11, "rms_fermi_velocity_1e5_m_per_s": 6.68, "resistivity_times_mean_free_path_1e-16_ohm_m2": 9.16, "lowest_plasma_frequency_eV": 5.87, "highest_plasma_frequency_eV": 6.22, "resistivity_times_mean_free_path_along_best_axis_1e-16_ohm_m2": 8.89, "resistivity_times_mean_free_path_along_worst_axis_1e-16_ohm_m2": 9.76}, "structure": {"cell": {"a": 4.326, "c": 21.216}, "sites": [["Mg", "3a", 0, 0, 0], ["Mg", "6c", 0, 0, 0.2502], ["Rh", "6c", 0, 0, 0.1272], ["Rh", "6c", 0, 0, 0.3771], ["Zn", "3b", 0, 0, 0.5]], "relaxed_in": "r²SCAN", "starting_structure": "a calculated one from the Alexandria database"}, "ground_state": {"method": "r²SCAN", "program": "dft", "energy_above_hull_meV_per_atom": 2, "magnetic_order": "none"}, "notes_on_the_results": {"notes": ["The plasma frequency is 6.22 eV in the ab plane and 5.87 along c, with a root mean square of 6.11. On their own k-mesh, these sums have 0.46 states per eV and atom at the Fermi level.", "The resistivity times λ is 8.89 × 10⁻¹⁶ Ω m² in the ab plane and 9.76 along c, with a harmonic mean of 9.16."]}, "run_times": {"this_property": ["r²SCAN single point with band energies (8 atoms, 500 k-points, bands at 98 k-points): 16 s on 4 vCPUs (AMD EPYC).", "r²SCAN single point with band energies, 6 runs (8 atoms, 500 k-points): from 8 s (bands at 512 k-points) to 16 s (bands at 1,248 k-points) on 16 vCPUs (AMD EPYC), summing to 64 s.", "BoltzTraP2, band interpolation and Boltzmann transport, 4 runs (8 atoms, 7 bands): from 8 s (98 irreducible k-points) to 15 s (1,248 irreducible k-points) on 4 vCPUs (AMD EPYC), summing to 40 s.", "Together these used 21 vCPU-minutes."]}}